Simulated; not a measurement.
{"formula": "Y2Si2O7", "space_group": "P2_1/c", "property": "refractive index and optical absorption", "method": {"name": "r²SCAN by independent particles, moved to HSE06's gap, without excitons, local fields, phonons or spin–orbit coupling", "program": "dft", "known_error": "In our tests on 54 crystals with direct gaps over 1.2 eV, it missed the refractive index measured below the gap by 3% on average, while Abbe numbers were about a quarter too high, and absorption near the edge was often only half the measured."}, "notes": ["The onsets share the error of HSE06's gap. In our tests on 19 crystals other than halides to which it gave over 6 eV, HSE06 missed the measured gap, mostly an edge of absorption, by 0.65 eV on average, and was usually too narrow.", "The remaining notes are on the crystal's structure and ground state.", "The gap in r²SCAN is typically 20 to 30% too narrow, by our tests."], "values": {"refractive_index_at_long_wavelengths": 1.72, "electronic_permittivity": 2.94, "refractive_index_at_589_nm": 1.73, "refractive_index_at_589_nm_by_polarisation": {"at 10° from a": 1.7, "nearly perpendicular to the ab plane": 1.74, "along b": 1.75}, "birefringence_at_long_wavelengths": 0.048, "birefringence_at_589_nm": 0.05, "abbe_number": 64, "onset_of_direct_absorption_at_1_per_μm_eV": 7.45, "onset_above_band_gap_eV": 0.72, "onset_of_direct_absorption_at_10_per_μm_eV": 7.8, "direct_absorption_at_589_nm_per_μm": 0, "efficiency_of_an_ideal_solar_cell_0.5_μm_thick_by_direct_absorption_percent": 0.0}, "measured": ["Measured on Y2Si2O7 (phase not stated): refractive index 1.731 (at 589 nm, least principal value).", "Measured on Y2Si2O7 (phase not stated): refractive index 1.738 (at 589 nm, middle principal value).", "Measured on Y2Si2O7 (phase not stated): refractive index 1.744 (at 589 nm, greatest principal value)."], "structure": {"cell": {"a": 4.701, "b": 10.852, "c": 5.594, "beta": 96.08}, "sites": [["Y", "4e", 0.388, 0.1507, 0.5927], ["Si", "4e", 0.1404, 0.6118, 0.3566], ["O", "2a", 0, 0, 0], ["O", "4e", 0.1179, 0.2018, 0.2512], ["O", "4e", 0.2944, 0.5514, 0.1348], ["O", "4e", 0.3772, 0.6823, 0.5399]], "relaxed_in": "r²SCAN", "starting_structure": "a calculated one from the Materials Project"}, "ground_state": {"method": "r²SCAN", "program": "dft", "energy_above_hull_meV_per_atom": 0, "magnetic_order": "none"}, "notes_on_the_results": {"notes": ["Every transition is moved up by 1.11 eV, which makes the least direct gap 6.79 eV, as in HSE06. The band gap in HSE06 is 6.73 eV, and without phonons nothing is absorbed between the two.", "The transition across r²SCAN's least direct gap, at Γ, is weak: its Kane energy 2|p|²/m is 0.38 eV, as a mean over polarisations. The first transition at that point whose mean Kane energy is 1 eV or more lies 1.02 eV higher.", "Direct absorption that is under 1 per μm, but can still matter in a thick piece, begins at the least direct gap of 6.79 eV.", "Some polarisation reaches 1 per μm at 7.30 eV, and at 7.52 eV all of them do, a spread of 0.22 eV.", "Up to 14 eV, the mean ε₂, smoothed, has a peak of 4.3 at 11.2 eV."]}, "run_times": {"this_property": ["HSE06 single point with band energies (22 atoms, 20 k-points, bands at 3 k-points): 46 s on 16 vCPUs (AMD EPYC).", "r²SCAN single point with independent-particle optics, 2 runs (22 atoms, 60 k-points): 30 s (1 k-point for the optics, 64 empty bands) and 8.5 min (87 empty bands) on 4 vCPUs (Intel Xeon).", "Together these used 48 vCPU-minutes."]}}